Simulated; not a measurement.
{"series": "A molecule breaks one of a surface atom's bonds (the etchant: HF; the proton's relay: none; the surface: Si(110), with one H on each top Si atom; the site: 1; the atom's end groups: F₂; the atom's bonds to the solid: 2; the earlier steps: 1 × HF; the kind of bond: one to the solid)", "what_changes": "the bond", "about": "These values are gathered from the members' own records, and the series may have further members that aren't given here. A pair of members is compared in the methods that have both. The methods disagree on it if two put it in opposite orders, each by more than any stated margin, and it's otherwise too close to tell if one is within that margin. Signs are counted likewise. A percentage is null where the mean size is within the margin. Agreement between methods doesn't show that they're right.", "quantities": [{"quantity": "the barrier from the lowest earlier minimum on the surface to the saddle, in eV", "methods_and_checks": ["Plane-wave PAW DFT on slabs in VASP 6.6.1, with no zero-point terms. A learned potential proposed the structures, r²SCAN+rVV10 converged them, and any other method is a single point on those. Where 17 saddles from the same search were set against experiments, mostly for small molecules on silicon and metals, r²SCAN+rVV10's energy from the gas was off by 0.38 eV on average (70% of their mean size), and too low in 16. Against seven measured activation energies of eliminations from silanes, halodisilanes and germanes in the gas, r²SCAN+rVV10 with zero-point terms was off by 0.18 eV on average (8%), and missed our mark on the changes between like reactions (0.28 eV off, or about 100% of their mean size). On those molecules ωB97M-V (7%) and CCSD(T) (5%) met our marks. The highest step of one atom's removal didn't predict the measured activation energies of eight whole etches of Si and SiO₂, and missed our mark. Three of those, all by halogens or their atoms, had a stage for which no path to a stable product was found, and the other five were off by 0.8 eV on average (about 80%). These checks, and any counts of repeated searches, are from calculations in our DFT code, another code. The quickest 26 of 28 steps that were searched afresh in both codes had the same sort of outcome, though in one a search found only a part of the path. Their r²SCAN+rVV10 barriers and other energies differed by a mean 0.018 eV (under 2%), and by at most 0.05 eV but for two reaction energies (0.13 and 0.28 eV), whose searches probably found different products. The other 2 weren't compared. RPBE has no dispersion term, so can put a state that dispersion binds, as it does a large adsorbed molecule, far too high. The methods' agreement is therefore also counted without it. A value “on a cluster” is a hybrid's on the slab, corrected to the named method on a cluster that is cut from it, and so isn't independent of that hybrid's."], "members": [{"member": "to *Si (a back bond)", "note": "Its own record lists a doubt. Earlier steps pressed their atoms into a tight place, and the value includes the relief of any strain there.", "r²SCAN+rVV10": 1.23, "CCSD(T) on a cluster": 1.56, "HSE06-D3(BJ)": 1.38, "rev-vdW-DF2": 1.23, "RPBE": 1.38, "ωB97M-V on a cluster": 1.43}, {"member": "to *SiH (a chain bond)", "note": "Earlier steps pressed their atoms into a tight place, and the value includes the relief of any strain there.", "r²SCAN+rVV10": 1.17, "CCSD(T) on a cluster": 1.6, "HSE06-D3(BJ)": 1.41, "rev-vdW-DF2": 1.19, "RPBE": 1.41, "ωB97M-V on a cluster": 1.47}], "agreement": {"margin": 0.03, "all methods but CCSD(T) on a cluster and RPBE and ωB97M-V on a cluster": {"on_each_member's_sign": {"agree": 2, "disagree": 0}, "on_each_pair's_order": {"agree": 0, "disagree": 0, "too_close_to_tell": 1}}, "all methods": {"on_each_member's_sign": {"agree": 2, "disagree": 0}, "on_each_pair's_order": {"agree": 0, "disagree": 1}}, "HSE06-D3(BJ) against r²SCAN+rVV10": {"on_each_member's_sign": {"agree": 2, "disagree": 0}, "on_each_pair's_order": {"agree": 0, "disagree": 0, "too_close_to_tell": 1}, "mean_difference": 0.195, "mean_absolute_difference_as_percent_of_the_mean_size": 16.2, "mean_absolute_difference_in_changes_between_members_as_percent_of_their_mean_size": 150.0}, "rev-vdW-DF2 against r²SCAN+rVV10": {"on_each_member's_sign": {"agree": 2, "disagree": 0}, "on_each_pair's_order": {"agree": 1, "disagree": 0}, "mean_difference": 0.01, "mean_absolute_difference_as_percent_of_the_mean_size": 0.8, "mean_absolute_difference_in_changes_between_members_as_percent_of_their_mean_size": 33.3}, "CCSD(T) on a cluster against r²SCAN+rVV10": {"on_each_member's_sign": {"agree": 2, "disagree": 0}, "on_each_pair's_order": {"agree": 0, "disagree": 1}, "mean_difference": 0.38, "mean_absolute_difference_as_percent_of_the_mean_size": 31.7, "mean_absolute_difference_in_changes_between_members_as_percent_of_their_mean_size": 166.7}, "RPBE against r²SCAN+rVV10": {"on_each_member's_sign": {"agree": 2, "disagree": 0}, "on_each_pair's_order": {"agree": 0, "disagree": 0, "too_close_to_tell": 1}, "mean_difference": 0.195, "mean_absolute_difference_as_percent_of_the_mean_size": 16.2, "mean_absolute_difference_in_changes_between_members_as_percent_of_their_mean_size": 150.0}, "ωB97M-V on a cluster against r²SCAN+rVV10": {"on_each_member's_sign": {"agree": 2, "disagree": 0}, "on_each_pair's_order": {"agree": 0, "disagree": 1}, "mean_difference": 0.25, "mean_absolute_difference_as_percent_of_the_mean_size": 20.8, "mean_absolute_difference_in_changes_between_members_as_percent_of_their_mean_size": 166.7}}}, {"quantity": "the largest rise on the whole way from the reactants to the products, any desorption included, in eV", "methods_and_checks": ["Plane-wave PAW DFT on slabs in VASP 6.6.1, with no zero-point terms. A learned potential proposed the structures, r²SCAN+rVV10 converged them, and any other method is a single point on those. Where 17 saddles from the same search were set against experiments, mostly for small molecules on silicon and metals, r²SCAN+rVV10's energy from the gas was off by 0.38 eV on average (70% of their mean size), and too low in 16. Against seven measured activation energies of eliminations from silanes, halodisilanes and germanes in the gas, r²SCAN+rVV10 with zero-point terms was off by 0.18 eV on average (8%), and missed our mark on the changes between like reactions (0.28 eV off, or about 100% of their mean size). On those molecules ωB97M-V (7%) and CCSD(T) (5%) met our marks. The highest step of one atom's removal didn't predict the measured activation energies of eight whole etches of Si and SiO₂, and missed our mark. Three of those, all by halogens or their atoms, had a stage for which no path to a stable product was found, and the other five were off by 0.8 eV on average (about 80%). These checks, and any counts of repeated searches, are from calculations in our DFT code, another code. The quickest 26 of 28 steps that were searched afresh in both codes had the same sort of outcome, though in one a search found only a part of the path. Their r²SCAN+rVV10 barriers and other energies differed by a mean 0.018 eV (under 2%), and by at most 0.05 eV but for two reaction energies (0.13 and 0.28 eV), whose searches probably found different products. The other 2 weren't compared. RPBE has no dispersion term, so can put a state that dispersion binds, as it does a large adsorbed molecule, far too high. The methods' agreement is therefore also counted without it. A value “on a cluster” is a hybrid's on the slab, corrected to the named method on a cluster that is cut from it, and so isn't independent of that hybrid's."], "members": [{"member": "to *Si (a back bond)", "note": "Its own record lists a doubt. Earlier steps pressed their atoms into a tight place, and the value includes the relief of any strain there.", "r²SCAN+rVV10": 1.23, "CCSD(T) on a cluster": 1.56, "HSE06-D3(BJ)": 1.38, "rev-vdW-DF2": 1.23, "RPBE": 1.38, "ωB97M-V on a cluster": 1.43}, {"member": "to *SiH (a chain bond)", "note": "Earlier steps pressed their atoms into a tight place, and the value includes the relief of any strain there.", "r²SCAN+rVV10": 1.17, "CCSD(T) on a cluster": 1.6, "HSE06-D3(BJ)": 1.41, "rev-vdW-DF2": 1.19, "RPBE": 1.41, "ωB97M-V on a cluster": 1.47}], "agreement": {"margin": 0.03, "all methods but CCSD(T) on a cluster and RPBE and ωB97M-V on a cluster": {"on_each_member's_sign": {"agree": 2, "disagree": 0}, "on_each_pair's_order": {"agree": 0, "disagree": 0, "too_close_to_tell": 1}}, "all methods": {"on_each_member's_sign": {"agree": 2, "disagree": 0}, "on_each_pair's_order": {"agree": 0, "disagree": 1}}, "HSE06-D3(BJ) against r²SCAN+rVV10": {"on_each_member's_sign": {"agree": 2, "disagree": 0}, "on_each_pair's_order": {"agree": 0, "disagree": 0, "too_close_to_tell": 1}, "mean_difference": 0.195, "mean_absolute_difference_as_percent_of_the_mean_size": 16.2, "mean_absolute_difference_in_changes_between_members_as_percent_of_their_mean_size": 150.0}, "rev-vdW-DF2 against r²SCAN+rVV10": {"on_each_member's_sign": {"agree": 2, "disagree": 0}, "on_each_pair's_order": {"agree": 1, "disagree": 0}, "mean_difference": 0.01, "mean_absolute_difference_as_percent_of_the_mean_size": 0.8, "mean_absolute_difference_in_changes_between_members_as_percent_of_their_mean_size": 33.3}, "CCSD(T) on a cluster against r²SCAN+rVV10": {"on_each_member's_sign": {"agree": 2, "disagree": 0}, "on_each_pair's_order": {"agree": 0, "disagree": 1}, "mean_difference": 0.38, "mean_absolute_difference_as_percent_of_the_mean_size": 31.7, "mean_absolute_difference_in_changes_between_members_as_percent_of_their_mean_size": 166.7}, "RPBE against r²SCAN+rVV10": {"on_each_member's_sign": {"agree": 2, "disagree": 0}, "on_each_pair's_order": {"agree": 0, "disagree": 0, "too_close_to_tell": 1}, "mean_difference": 0.195, "mean_absolute_difference_as_percent_of_the_mean_size": 16.2, "mean_absolute_difference_in_changes_between_members_as_percent_of_their_mean_size": 150.0}, "ωB97M-V on a cluster against r²SCAN+rVV10": {"on_each_member's_sign": {"agree": 2, "disagree": 0}, "on_each_pair's_order": {"agree": 0, "disagree": 1}, "mean_difference": 0.25, "mean_absolute_difference_as_percent_of_the_mean_size": 20.8, "mean_absolute_difference_in_changes_between_members_as_percent_of_their_mean_size": 166.7}}}, {"quantity": "the saddle's energy from the gas, in eV", "methods_and_checks": ["Plane-wave PAW DFT on slabs in VASP 6.6.1, with no zero-point terms. A learned potential proposed the structures, r²SCAN+rVV10 converged them, and any other method is a single point on those. Where 17 saddles from the same search were set against experiments, mostly for small molecules on silicon and metals, r²SCAN+rVV10's energy from the gas was off by 0.38 eV on average (70% of their mean size), and too low in 16. Against seven measured activation energies of eliminations from silanes, halodisilanes and germanes in the gas, r²SCAN+rVV10 with zero-point terms was off by 0.18 eV on average (8%), and missed our mark on the changes between like reactions (0.28 eV off, or about 100% of their mean size). On those molecules ωB97M-V (7%) and CCSD(T) (5%) met our marks. The highest step of one atom's removal didn't predict the measured activation energies of eight whole etches of Si and SiO₂, and missed our mark. Three of those, all by halogens or their atoms, had a stage for which no path to a stable product was found, and the other five were off by 0.8 eV on average (about 80%). These checks, and any counts of repeated searches, are from calculations in our DFT code, another code. The quickest 26 of 28 steps that were searched afresh in both codes had the same sort of outcome, though in one a search found only a part of the path. Their r²SCAN+rVV10 barriers and other energies differed by a mean 0.018 eV (under 2%), and by at most 0.05 eV but for two reaction energies (0.13 and 0.28 eV), whose searches probably found different products. The other 2 weren't compared. RPBE has no dispersion term, so can put a state that dispersion binds, as it does a large adsorbed molecule, far too high. The methods' agreement is therefore also counted without it. A value “on a cluster” is a hybrid's on the slab, corrected to the named method on a cluster that is cut from it, and so isn't independent of that hybrid's."], "members": [{"member": "to *Si (a back bond)", "note": "Its own record lists a doubt. Earlier steps pressed their atoms into a tight place, and the value includes the relief of any strain there.", "r²SCAN+rVV10": 0.93, "CCSD(T) on a cluster": 1.33, "HSE06-D3(BJ)": 1.13, "rev-vdW-DF2": 0.97, "RPBE": 1.31, "ωB97M-V on a cluster": 1.19}, {"member": "to *SiH (a chain bond)", "note": "Earlier steps pressed their atoms into a tight place, and the value includes the relief of any strain there.", "r²SCAN+rVV10": 0.9, "CCSD(T) on a cluster": 1.37, "HSE06-D3(BJ)": 1.16, "rev-vdW-DF2": 0.94, "RPBE": 1.31, "ωB97M-V on a cluster": 1.23}], "agreement": {"margin": 0.03, "all methods but CCSD(T) on a cluster and RPBE and ωB97M-V on a cluster": {"on_each_member's_sign": {"agree": 2, "disagree": 0}, "on_each_pair's_order": {"agree": 0, "disagree": 0, "too_close_to_tell": 1}}, "all methods": {"on_each_member's_sign": {"agree": 2, "disagree": 0}, "on_each_pair's_order": {"agree": 0, "disagree": 0, "too_close_to_tell": 1}}, "HSE06-D3(BJ) against r²SCAN+rVV10": {"on_each_member's_sign": {"agree": 2, "disagree": 0}, "on_each_pair's_order": {"agree": 0, "disagree": 0, "too_close_to_tell": 1}, "mean_difference": 0.23, "mean_absolute_difference_as_percent_of_the_mean_size": 25.1, "mean_absolute_difference_in_changes_between_members_as_percent_of_their_mean_size": 200.0}, "rev-vdW-DF2 against r²SCAN+rVV10": {"on_each_member's_sign": {"agree": 2, "disagree": 0}, "on_each_pair's_order": {"agree": 0, "disagree": 0, "too_close_to_tell": 1}, "mean_difference": 0.04, "mean_absolute_difference_as_percent_of_the_mean_size": 4.4, "mean_absolute_difference_in_changes_between_members_as_percent_of_their_mean_size": 0.0}, "CCSD(T) on a cluster against r²SCAN+rVV10": {"on_each_member's_sign": {"agree": 2, "disagree": 0}, "on_each_pair's_order": {"agree": 0, "disagree": 0, "too_close_to_tell": 1}, "mean_difference": 0.435, "mean_absolute_difference_as_percent_of_the_mean_size": 47.5, "mean_absolute_difference_in_changes_between_members_as_percent_of_their_mean_size": 233.3}, "RPBE against r²SCAN+rVV10": {"on_each_member's_sign": {"agree": 2, "disagree": 0}, "on_each_pair's_order": {"agree": 0, "disagree": 0, "too_close_to_tell": 1}, "mean_difference": 0.395, "mean_absolute_difference_as_percent_of_the_mean_size": 43.2, "mean_absolute_difference_in_changes_between_members_as_percent_of_their_mean_size": 100.0}, "ωB97M-V on a cluster against r²SCAN+rVV10": {"on_each_member's_sign": {"agree": 2, "disagree": 0}, "on_each_pair's_order": {"agree": 0, "disagree": 0, "too_close_to_tell": 1}, "mean_difference": 0.295, "mean_absolute_difference_as_percent_of_the_mean_size": 32.2, "mean_absolute_difference_in_changes_between_members_as_percent_of_their_mean_size": 233.3}}}, {"quantity": "the adsorption energy, in eV", "methods_and_checks": ["Plane-wave PAW DFT on slabs in VASP 6.6.1, with no zero-point terms. A learned potential proposed the structures, r²SCAN+rVV10 converged them, and any other method is a single point on those. Where 17 saddles from the same search were set against experiments, mostly for small molecules on silicon and metals, r²SCAN+rVV10's energy from the gas was off by 0.38 eV on average (70% of their mean size), and too low in 16. Against seven measured activation energies of eliminations from silanes, halodisilanes and germanes in the gas, r²SCAN+rVV10 with zero-point terms was off by 0.18 eV on average (8%), and missed our mark on the changes between like reactions (0.28 eV off, or about 100% of their mean size). On those molecules ωB97M-V (7%) and CCSD(T) (5%) met our marks. The highest step of one atom's removal didn't predict the measured activation energies of eight whole etches of Si and SiO₂, and missed our mark. Three of those, all by halogens or their atoms, had a stage for which no path to a stable product was found, and the other five were off by 0.8 eV on average (about 80%). These checks, and any counts of repeated searches, are from calculations in our DFT code, another code. The quickest 26 of 28 steps that were searched afresh in both codes had the same sort of outcome, though in one a search found only a part of the path. Their r²SCAN+rVV10 barriers and other energies differed by a mean 0.018 eV (under 2%), and by at most 0.05 eV but for two reaction energies (0.13 and 0.28 eV), whose searches probably found different products. The other 2 weren't compared. RPBE has no dispersion term, so can put a state that dispersion binds, as it does a large adsorbed molecule, far too high. The methods' agreement is therefore also counted without it. A value “on a cluster” is a hybrid's on the slab, corrected to the named method on a cluster that is cut from it, and so isn't independent of that hybrid's."], "members": [{"member": "to *Si (a back bond)", "note": "Its own record lists a doubt. Earlier steps pressed their atoms into a tight place, and the value includes the relief of any strain there.", "r²SCAN+rVV10": -0.3, "CCSD(T) on a cluster": -0.23, "HSE06-D3(BJ)": -0.25, "rev-vdW-DF2": -0.26, "RPBE": -0.07, "ωB97M-V on a cluster": -0.24}, {"member": "to *SiH (a chain bond)", "note": "Earlier steps pressed their atoms into a tight place, and the value includes the relief of any strain there.", "r²SCAN+rVV10": -0.27, "CCSD(T) on a cluster": -0.23, "HSE06-D3(BJ)": -0.25, "rev-vdW-DF2": -0.25, "RPBE": -0.1, "ωB97M-V on a cluster": -0.24}], "agreement": {"margin": 0.03, "all methods but CCSD(T) on a cluster and RPBE and ωB97M-V on a cluster": {"on_each_member's_sign": {"agree": 2, "disagree": 0}, "on_each_pair's_order": {"agree": 0, "disagree": 0, "too_close_to_tell": 1}}, "all methods": {"on_each_member's_sign": {"agree": 2, "disagree": 0}, "on_each_pair's_order": {"agree": 0, "disagree": 0, "too_close_to_tell": 1}}, "HSE06-D3(BJ) against r²SCAN+rVV10": {"on_each_member's_sign": {"agree": 2, "disagree": 0}, "on_each_pair's_order": {"agree": 0, "disagree": 0, "too_close_to_tell": 1}, "mean_difference": 0.035, "mean_absolute_difference_as_percent_of_the_mean_size": 12.3, "mean_absolute_difference_in_changes_between_members_as_percent_of_their_mean_size": null}, "rev-vdW-DF2 against r²SCAN+rVV10": {"on_each_member's_sign": {"agree": 2, "disagree": 0}, "on_each_pair's_order": {"agree": 0, "disagree": 0, "too_close_to_tell": 1}, "mean_difference": 0.03, "mean_absolute_difference_as_percent_of_the_mean_size": 10.5, "mean_absolute_difference_in_changes_between_members_as_percent_of_their_mean_size": null}, "CCSD(T) on a cluster against r²SCAN+rVV10": {"on_each_member's_sign": {"agree": 2, "disagree": 0}, "on_each_pair's_order": {"agree": 0, "disagree": 0, "too_close_to_tell": 1}, "mean_difference": 0.055, "mean_absolute_difference_as_percent_of_the_mean_size": 19.3, "mean_absolute_difference_in_changes_between_members_as_percent_of_their_mean_size": null}, "RPBE against r²SCAN+rVV10": {"on_each_member's_sign": {"agree": 2, "disagree": 0}, "on_each_pair's_order": {"agree": 0, "disagree": 0, "too_close_to_tell": 1}, "mean_difference": 0.2, "mean_absolute_difference_as_percent_of_the_mean_size": 70.2, "mean_absolute_difference_in_changes_between_members_as_percent_of_their_mean_size": null}, "ωB97M-V on a cluster against r²SCAN+rVV10": {"on_each_member's_sign": {"agree": 2, "disagree": 0}, "on_each_pair's_order": {"agree": 0, "disagree": 0, "too_close_to_tell": 1}, "mean_difference": 0.045, "mean_absolute_difference_as_percent_of_the_mean_size": 15.8, "mean_absolute_difference_in_changes_between_members_as_percent_of_their_mean_size": null}}}, {"quantity": "the reaction energy, in eV", "methods_and_checks": ["Plane-wave PAW DFT on slabs in VASP 6.6.1, with no zero-point terms. A learned potential proposed the structures, r²SCAN+rVV10 converged them, and any other method is a single point on those. Where 17 saddles from the same search were set against experiments, mostly for small molecules on silicon and metals, r²SCAN+rVV10's energy from the gas was off by 0.38 eV on average (70% of their mean size), and too low in 16. Against seven measured activation energies of eliminations from silanes, halodisilanes and germanes in the gas, r²SCAN+rVV10 with zero-point terms was off by 0.18 eV on average (8%), and missed our mark on the changes between like reactions (0.28 eV off, or about 100% of their mean size). On those molecules ωB97M-V (7%) and CCSD(T) (5%) met our marks. The highest step of one atom's removal didn't predict the measured activation energies of eight whole etches of Si and SiO₂, and missed our mark. Three of those, all by halogens or their atoms, had a stage for which no path to a stable product was found, and the other five were off by 0.8 eV on average (about 80%). These checks, and any counts of repeated searches, are from calculations in our DFT code, another code. The quickest 26 of 28 steps that were searched afresh in both codes had the same sort of outcome, though in one a search found only a part of the path. Their r²SCAN+rVV10 barriers and other energies differed by a mean 0.018 eV (under 2%), and by at most 0.05 eV but for two reaction energies (0.13 and 0.28 eV), whose searches probably found different products. The other 2 weren't compared. RPBE has no dispersion term, so can put a state that dispersion binds, as it does a large adsorbed molecule, far too high. The methods' agreement is therefore also counted without it. A value “on a cluster” is a hybrid's on the slab, corrected to the named method on a cluster that is cut from it, and so isn't independent of that hybrid's."], "members": [{"member": "to *Si (a back bond)", "note": "Its own record lists a doubt. Earlier steps pressed their atoms into a tight place, and the value includes the relief of any strain there.", "r²SCAN+rVV10": -1.98, "CCSD(T) on a cluster": -2.03, "HSE06-D3(BJ)": -1.75, "rev-vdW-DF2": -1.81, "RPBE": -1.85, "ωB97M-V on a cluster": -2.03}, {"member": "to *SiH (a chain bond)", "note": "Earlier steps pressed their atoms into a tight place, and the value includes the relief of any strain there. It's to the lowest product found. The path's own is -0.77 eV in r²SCAN+rVV10.", "r²SCAN+rVV10": -0.92, "HSE06-D3(BJ)": -0.7, "rev-vdW-DF2": -0.71, "RPBE": -0.17}], "agreement": {"margin": 0.03, "all methods but CCSD(T) on a cluster and RPBE and ωB97M-V on a cluster": {"on_each_member's_sign": {"agree": 2, "disagree": 0}, "on_each_pair's_order": {"agree": 1, "disagree": 0}}, "all methods": {"on_each_member's_sign": {"agree": 2, "disagree": 0}, "on_each_pair's_order": {"agree": 1, "disagree": 0}}, "HSE06-D3(BJ) against r²SCAN+rVV10": {"on_each_member's_sign": {"agree": 2, "disagree": 0}, "on_each_pair's_order": {"agree": 1, "disagree": 0}, "mean_difference": 0.225, "mean_absolute_difference_as_percent_of_the_mean_size": 15.5, "mean_absolute_difference_in_changes_between_members_as_percent_of_their_mean_size": 0.9}, "rev-vdW-DF2 against r²SCAN+rVV10": {"on_each_member's_sign": {"agree": 2, "disagree": 0}, "on_each_pair's_order": {"agree": 1, "disagree": 0}, "mean_difference": 0.19, "mean_absolute_difference_as_percent_of_the_mean_size": 13.1, "mean_absolute_difference_in_changes_between_members_as_percent_of_their_mean_size": 3.8}, "RPBE against r²SCAN+rVV10": {"on_each_member's_sign": {"agree": 2, "disagree": 0}, "on_each_pair's_order": {"agree": 1, "disagree": 0}, "mean_difference": 0.44, "mean_absolute_difference_as_percent_of_the_mean_size": 30.3, "mean_absolute_difference_in_changes_between_members_as_percent_of_their_mean_size": 58.5}}}]}